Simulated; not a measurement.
{"formula": "Rh3S8", "space_group": "R-3", "property": "relaxed structure and formation energy", "method": {"name": "r²SCAN", "program": "dft", "known_error": "On compounds other than oxides and halides in our tests, it missed measured formation enthalpies by 0.06 eV per atom and volumes by 1.6% on average. Its competing phases and elements may have used one too. Put on one zero, their energies agreed within 0.13 meV per atom in nine of ten, but about one magnetic run in fifty ended in another state."}, "notes": ["A learned potential took the relaxation's first steps, and DFT finished it. No distortion of lower symmetry was looked for, except any that an order of spins or orbitals brings, so the crystal may be unstable against one.", "The hull is built from a list of measured and predicted phases of these elements, in the same method. Most of those were relaxed by a learned potential and then loosely by DFT, which in a few left the potential's cell as it was.", "In our tests the cohesive energies of 22 transition metals missed by 0.4 eV per atom on average, and a compound carries its elements' errors in proportion.", "The states at the Fermi level are averaged over about 0.1 eV.", "A label such as S1 counts that element's sites, in the structure's order.", "The formation energy is relative to fcc Rh and orthorhombic S₈."], "values": {"formation_energy_eV_per_atom": -0.492, "energy_above_hull_meV_per_atom": 0, "cohesive_energy_eV_per_atom": 4.12, "band_gap_eV": 0.0, "states_at_fermi_level_per_eV_per_atom": 0.41, "unenhanced_sommerfeld_coefficient_mJ_per_K2_per_mol_of_atoms": 0.96, "density_g_per_cm3": 5.11, "volume_Å3_per_atom": 16.71, "magnetic_order": "none", "dimensions_of_bonding": 3, "is_polar": false, "nearest_neighbours_Å": {"S–S": 2.08, "Rh–S": 2.38}, "neighbours": {"Rh": "6 S (2 at 2.38, 2 at 2.39 and 2 at 2.40 Å) [RhS₆ octahedron, angles 85 to 95°]", "S1": "1 S at 2.17 Å and 3 Rh at 2.40 Å", "S2": "1 S at 2.08 Å and 2 Rh at 2.38 and 2.39 Å"}, "shortest_distances_of_other_pairs_Å": {"Rh–Rh": 4.0}, "lowest_mixture_of_other_formulas": [{"formula": "RhS2", "space_group": "Pnma", "share_of_atoms": 0.818, "formation_energy_eV_per_atom": -0.568, "structure_is_by_analogy": true}, {"formula": "S", "share_of_atoms": 0.182}], "energy_above_that_mixture_meV_per_atom": -27}, "structure": {"cell": {"a": 8.088, "c": 9.735}, "sites": [["Rh", "9d", 0.5, 0, 0.5], ["S", "6c", 0, 0, 0.1114], ["S", "18f", 0.0267, 0.2652, 0.3696]], "relaxed_in": "r²SCAN", "before_relaxation": {"source": "a calculated one from the Alexandria database", "space_group": "R-3", "cell": {"a": 8.111, "c": 9.815}, "sites": [["Rh", "9d", 0.5, 0, 0.5], ["S", "6c", 0, 0, 0.1119], ["S", "18f", 0.0268, 0.2646, 0.3698]]}}, "notes_on_the_results": {"notes": ["Through its 6 S, Rh shares corners with 8 Rh (Rh–S–Rh 114 to 115°).", "Another structure of this formula, one built by analogy with a form of Rh₃Se₈, in space group P2_1/c, lies 4 meV per atom below the crystal, which counts as a tie, and has nearly the same volume.", "The relaxed crystal is itself among the listed phases, one built by analogy with a form of Ir₃S₈.", "No lower state came from starting with parallel or opposed spins. The first, coarse run had moments, which died in the relaxation."]}, "run_times": {"relaxation_and_ground_state": ["The learned potential PET-MAD, first guess at the structure, which DFT may not use (11 atoms): 10 s on 4 vCPUs (Intel Xeon).", "r²SCAN single point, 6 runs (11 atoms): from 8 s (196 k-points, light settings) to 15 s (196 k-points, spin-polarised, light settings) on 4 vCPUs (AMD EPYC), summing to 68 s.", "r²SCAN single point, 5 runs: from 6 s (11 atoms, 500 k-points) to 24 s (22 atoms, 108 k-points, spin-polarised, light settings) on 16 vCPUs (AMD EPYC), summing to 68 s.", "r²SCAN relaxation, 2 runs (11 atoms, 250 k-points, spin-polarised, 5 steps): 14 to 25 s each on 16 vCPUs (AMD EPYC).", "r²SCAN single point with band energies (11 atoms, 250 k-points, bands at 200 k-points): 12 s on 16 vCPUs (AMD EPYC).", "Together these used 37 vCPU-minutes."]}}